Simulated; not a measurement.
{"formula": "Cu2ZnSiTe4", "space_group": "I-42m", "property": "point defect", "of": {"defect": "Si on Zn's site"}, "method": {"name": "HSE06 supercell at one k-point, with the atoms relaxed from where r²SCAN+rVV10 left them after a search in PBEsol, and corrected for its size, with r²SCAN+rVV10's changes of energy in a larger supercell of 128 atoms", "program": "VASP 6.6.1, with our DFT code for the band gap and the permittivities, and pydefect 0.10.1 for the correction", "known_error": "This sort of defect wasn't checked systematically, but donors' levels deeper than 0.1 eV were 0.3 eV from measured ones on average, and anion vacancies' 0.5 eV; those tests had no larger supercell and no relaxation in the hybrid."}, "notes": ["Charges from +2 to −2 were calculated, in a supercell of 48 atoms whose images lie 11.1 Å apart. There, at one mean-value k-point, away from Γ, VASP relaxed 17 defect structures with PBEsol, and then, with r²SCAN+rVV10, the best at each charge that the defect held. A relaxation stops, often at its first step in the second functional, once it is predicted to gain under 4 meV more in the first or 8 meV in the second, and that gain is counted. One that runs out of steps may have up to 50 meV left. The size correction (after Kumagai and Oba) uses a static permittivity of 12.6 to 12.7 by axis.", "The remaining notes are on the crystal's structure and ground state.", "r²SCAN+rVV10 puts Cu's and Ag's filled d levels too high, so such a compound's gap is typically 0.6 to 1.1 eV too narrow, and can close.", "With spin–orbit coupling a gap in r²SCAN+rVV10 is usually too narrow, so it needn't be nearer the real one than the gap without."], "caution": "Some of these results are doubtful; see the notes after them.", "values": {"host_band_gap_eV": 1.14, "stable_charges": [2, 1, 0], "transition_levels": [{"charges": "+2/+1", "above_valence_band_eV": 0.21, "below_conduction_band_eV": 0.93}, {"charges": "+1/0", "above_valence_band_eV": 0.45, "below_conduction_band_eV": 0.69}], "capture_of_a_carrier": {"charge_before": 1, "captures": "electron", "zero_phonon_line_eV": 0.69, "relaxation_energy_eV": 0.31, "mean_phonon_energy_meV": null, "huang_rhys_factor": null, "classical_barrier_to_nonradiative_capture_eV": null, "emission_peak_if_radiative_eV": 0.38, "emission_width_at_300_K_eV": 0.31}}, "structure": {"cell": {"a": 5.947, "c": 11.842}, "sites": [["Cu", "4d", 0, 0.5, 0.25], ["Zn", "2a", 0, 0, 0], ["Si", "2b", 0, 0, 0.5], ["Te", "8i", 0.2422, 0.2422, 0.3703]], "relaxed_in": "r²SCAN+rVV10", "starting_structure": "a calculated one from the Materials Project"}, "ground_state": {"method": "r²SCAN+rVV10", "program": "our DFT code", "energy_above_hull_meV_per_atom": 11, "magnetic_order": "none"}, "notes_on_the_results": {"notes": ["VASP then relaxed the perfect cell and five of the defect's structures in HSE06, on the same lattice but without dispersion forces. The perfect cell's atoms moved by up to 0.03 Å, which gained 0.10 eV, and the defect's structures were given the same moves beforehand. The valence-band top is the perfect cell's highest level, moved by r²SCAN's step from its k-point to the true top. The gap of 1.14 eV is HSE06's by our DFT code on r²SCAN's structure, plus the 0.11 eV by which relaxing widened it at the cell's k-point. These values leave out spin–orbit coupling, which narrows the ground state's gap by 0.17 eV.", "With r²SCAN+rVV10, VASP also relaxed the states that are stable or nearly so in a larger supercell, of 128 atoms whose images lie 16.8 Å apart, and corrected them likewise. That changed their energies by 0.00 eV at +2, 0.00 eV at +1, +0.03 eV at 0 and −0.04 eV at −1. HSE06 wasn't run in that cell, and its energies at those charges are given the same changes.", "As the Fermi level rises through the gap, the defect's charge goes from +2 to +1, then 0. (+2/+1) lies 0.21 eV above the valence-band top and 0.93 eV below the conduction-band bottom. (+1/0) lies 0.45 eV above the valence-band top and 0.69 eV below the conduction-band bottom. No negative state was found to be stable in the gap (though the crossing (0/−1) lies only 0.09 eV inside the conduction band).", "Counting from the valence-band top, the study from r²SCAN+rVV10's energies, in HSE06's gap of 1.03 eV on r²SCAN's structure, has (+2/+1) at 0.23 eV; (+1/0) at 0.40 eV.", "At a charge of +2, it has 4 Te at 2.59 Å, where Zn had 4 Te at 2.66 Å. At a charge of +1, with one unpaired electron and 58% of the atoms' spin on one Si and two Te, it has 4 Te at 2.64 Å, where Zn had 4 Te at 2.66 Å. At a charge of 0, it has 2 Cu at 2.64 to 2.69 Å, 3 Te at 2.71 to 2.75 Å and 1 Si at 3.09 Å, where Zn had 4 Te at 2.66 Å (of which 1 Te is now 4.43 Å away), and lies 2.0 Å off the site.", "At a charge of −2 it can rearrange, but the best such structure that was found misses being stable by 0.35 eV where it comes nearest: it has 1 Si at 2.41 Å, 2 Cu at 2.67 Å and 3 Te at 2.74 to 2.83 Å, where Zn had 4 Te at 2.66 Å (of which 1 Te is now 4.54 Å away), and lies 2.1 Å off the site.", "The defect's own relaxation in HSE06 gained 0.04 eV at +2, 0.02 eV at +1, 0.06 eV at 0, 0.06 eV at −1 and 0.06 eV at −2.", "At a charge of +1 the defect can capture an electron from the conduction-band bottom, which frees 0.69 eV. The atoms then rearrange, by 12.1 amu^½ Å in mass-weighted distance, and give 0.31 eV to phonons, so the emission peaks at 0.38 eV. An atom moves by 1.5 Å or more, so that distance is too long if a like site lies nearer. By the forces that set off that motion, the phonons' mean energy is 21 meV, and so the Huang–Rhys factor is 15. That makes the band 0.19 eV wide at half its height in the cold, and 0.31 eV at 300 K. The two states' parabolas cross 0.11 eV up, which is the classical barrier to capture without light. Any error in HSE06's gap passes into these energies. One pair of parabolas doesn't describe so long a move, so the phonons' energy, the Huang–Rhys factor and the barrier can't be trusted. In our one test, HSE06 put the emission of C in GaN 0.6 eV too low.", "That near the valence-band top, and at so high a charge, (+2/+1) may not lie in the gap at all, given the error of the correction for the cell's size. Not every starting structure settled in the search for a distortion that traps an electron at a charge of +2, so a lower state at a charge of +1 may have been missed.", "At a charge of 0 it has moved so far that it is really an interstitial beside a vacancy. Only the nearest neighbours are listed, so longer bonds may be left out."]}, "run_times": {"this_property": ["Our DFT code, r²SCAN single point, 2 runs (8 atoms): 11 s (200 k-points) and 14 s (75 k-points) on 4 vCPUs (Intel Xeon).", "Our DFT code, r²SCAN single point with band energies, 3 runs (8 atoms): from 9 s (5×5×5 k-mesh, bands at 4 k-points) to 24 s (147 k-points, bands at 70 k-points) on 4 vCPUs (Intel Xeon 6975P-C), summing to 44 s.", "Our DFT code, HSE06 single point with band energies (8 atoms, 75 k-points, bands at 3 k-points): 61 s on 16 vCPUs (AMD EPYC).", "Our DFT code, r²SCAN DFPT Γ-point phonons, permittivity and Born charges with their ground state (8 atoms, 200 k-points, further k-points of its own for the field's response): 5.5 min on 4 vCPUs (Intel Xeon Platinum 8488C).", "pydefect, finite-size charge corrections, 25 runs: 2 to 3 s each on 4 vCPUs, summing to 58 s.", "Its runs, timed or not, include those on the perfect crystal, and the semilocal search for the defect's structures."]}}